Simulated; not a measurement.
{"formula": "CsPbBr3", "space_group": "Pnma", "property": "relaxed structure and ground state", "method": {"name": "r²SCAN+rVV10", "program": "dft", "spin_orbit_shift_from": {"band gap": "r²SCAN+rVV10+SOC", "formation energy": "r²SCAN+rVV10+SOC"}, "in_general": "The crystal is relaxed with density functional theory in a plane-wave PAW code, using r²SCAN+rVV10, with spin. That is r²SCAN, a meta-GGA functional, with the nonlocal rVV10 term for dispersion forces. DFT starts from a learned potential's guess (PET-MAD or PET-OMat) where that lies near the starting structure, and from the starting structure too where the guess goes far. A few collinear magnetic orders are tried wherever a moment survives, and the relaxation keeps the starting symmetry unless such an order lowers it. All this is at 0 K, for perfectly ordered crystals, without zero-point energy, spin–orbit coupling or a Hubbard U."}, "values": {"volume_Å3_per_atom": 39.14, "density_g_per_cm3": 4.92, "formation_energy_eV_per_atom": -1.478, "cohesive_energy_eV_per_atom": 3.14, "band_gap_eV": 2.34, "least_direct_gap_eV": 2.34, "formation_energy_with_spin_orbit_eV_per_atom": -1.421, "band_gap_with_spin_orbit_eV": 1.24, "magnetic_order": "none"}, "structure": {"cell": {"a": 8.434, "b": 11.736, "c": 7.909}, "sites": [["Cs", "4c", 0.0727, 0.25, 0.4746], ["Pb", "4a", 0, 0, 0], ["Br", "4c", 0.4958, 0.25, 0.57], ["Br", "8d", 0.196, 0.5362, 0.6891]], "relaxed_in": "r²SCAN+rVV10", "starting_structure": "a measured one from the Crystallography Open Database", "before_relaxation": {"space_group": "Pnma", "cell": {"a": 8.244, "b": 11.735, "c": 8.198}, "sites": [["Cs", "4c", 0.031, 0.25, 0.493], ["Pb", "4a", 0, 0, 0], ["Br", "4c", 0.4963, 0.25, 0.5455], ["Br", "8d", 0.2065, 0.5239, 0.7061]]}}, "measured": ["Measured at an unlisted temperature: a = 8.244 Å, b = 11.735 Å and c = 8.198 Å (Stoumpos et al., Crystal Growth & Design, 2013; COD 4510745). The relaxed volume is 1.3% smaller. In the measured cell, the relaxed fractional coordinates put the farthest atom 0.38 Å from its measured place."], "notes_on_the_results": {"notes": ["Relaxed CsPbBr₃: space group Pnma, 20 atoms in the primitive cell, 39.14 Å³ per atom, 4.92 g/cm³", "Neighbours: Cs has 9 Br at 3.62 to 4.36 Å [1 more Br at 4.92 Å]. Pb has 6 Br (4 at 2.99 and 2 at 3.00 Å) [PbBr₆ octahedron]. Br1 has 2 Pb at 2.99 Å (159° apart) and 3 Cs (1 at 3.65, 1 at 3.66 and 1 at 4.36 Å). Br2 has 2 Pb at 2.99 and 3.00 Å (150° apart) and 3 Cs (1 at 3.62 and 2 at 3.90 Å).", "DFT ends in this structure both from the starting structure and from a learned potential's guess.", "Formation energy: −1.478 eV per atom, from bcc Cs (space group Im-3m), fcc Pb (space group Fm-3m) and solid Br₂ (space group Cmce).", "Magnetism: no moments survive from a start with parallel spins.", "Band gap (r²SCAN+rVV10): 2.34 eV, direct, at Γ.", "Band gap in r²SCAN+rVV10, with spin–orbit coupling: 1.24 eV, against 2.34 eV without it. With it the gap is direct, or nearly so.", "In r²SCAN+rVV10 the coupling raises the formation energy by 0.057 eV per atom, to −1.421."]}, "run_times": {"this_calculation": ["r²SCAN+rVV10 single point, 2 runs (20 atoms, 18 k-points, spin-polarised): 32 to 38 s each on 16 vCPUs.", "r²SCAN+rVV10 single point (20 atoms, 8 k-points): 22 s on 4 vCPUs (AMD EPYC 9R45).", "r²SCAN+rVV10 relaxation, 3 runs (20 atoms): from 40 s (72 k-points, 3 steps) to 72 s (18 k-points, 9 steps) on 16 vCPUs (AMD EPYC), summing to 2.6 min.", "r²SCAN+rVV10 single point with band energies (20 atoms, 18 k-points, bands at 47 k-points): 24 s on 16 vCPUs (Intel Xeon).", "r²SCAN+rVV10 single point with band energies (20 atoms, 18 k-points, bands at 4 k-points): 20 s on 4 vCPUs (AMD EPYC).", "r²SCAN+rVV10+SOC single point with band energies, 2 runs (20 atoms, 8 k-points): 68 s (bands at 9 k-points) and 12 min (with a search for the band edges over many further k-points) on 16 vCPUs (AMD EPYC).", "Together these used 4.6 vCPU-hours."]}}